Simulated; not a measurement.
{"formula": "HgBeSe2", "space_group": "Pna2_1", "property": "large polarons", "method": {"name": "r²SCAN, by Fröhlich's model and Feynman's solution of it, from the band masses, the Born charges and the vibrations at Γ", "program": "dft", "known_error": "In our tests on six simple semiconductors and halides, the electrons' coupling lay within 20% of the value that follows from measurements in five (listed by Devreese, arXiv:cond-mat/0004497) and was half of it in CuCl (whose measured phonon we took from memory), and holes, edges of d or f bands and compounds of Pb, Bi or Po weren't tested."}, "notes": ["Spin–orbit coupling is left out. Where an edge is made of the levels of Hg or Se, other than s levels, it can change that carrier's mass severalfold, and the other values change with the mass.", "Masses are in electron masses, at the polar phonons' energy from each band edge, and α is the Fröhlich coupling. The model leaves out short-range forces, which can trap a carrier whatever its α.", "The remaining notes are on the crystal's structure and ground state.", "The gap in r²SCAN is typically 20 to 30% too narrow, by our tests.", "With spin–orbit coupling a gap in r²SCAN is usually too narrow, so it needn't be nearer the real one than the gap without."], "caution": "Some of these results are doubtful; see the notes after them.", "values": {"electron_frohlich_coupling": 0.634, "electron_polaron_binding_meV": 13, "electron_polaron_mass_m_e": 0.17, "hole_frohlich_coupling": 1.3, "hole_polaron_binding_meV": 27, "hole_polaron_mass_m_e": 0.93, "mean_longitudinal_polar_phonon_meV": 20}, "structure": {"cell": {"a": 6.797, "b": 8.027, "c": 6.567}, "sites": [["Hg", "4a", 0.0879, 0.1249, 0], ["Be", "4a", 0.0712, 0.6256, 0.0068], ["Se", "4a", 0.0536, 0.5962, 0.6653], ["Se", "4a", 0.1103, 0.1527, 0.5978]], "relaxed_in": "r²SCAN", "starting_structure": "a calculated one from the Alexandria database"}, "ground_state": {"method": "r²SCAN", "program": "dft", "energy_above_hull_meV_per_atom": 30, "magnetic_order": "none"}, "notes_on_the_results": {"notes": ["ε∞ is 7.69 and ε₀ is 14.0, and 1/ε∞ − 1/ε₀, as a mean over directions, is 0.0584. The longitudinal polar modes that screen most lie between 10 and 63 meV. One mean stands for them only roughly.", "Electrons, at Γ: the conductivity mass is 0.15, and α uses ⟨√m⟩² = 0.15. Summed over the polar modes, α is 0.63, and with a mean phonon of 20 meV the length √(ħ/2mω) is 35.3 Å. The polaron is bound by 13.0 meV, and its mass is 0.17.", "Holes, at Γ: the conductivity mass is 0.68, and α uses ⟨√m⟩² = 0.65, over 2 bands. Summed over the polar modes, α is 1.30, and with a mean phonon of 20 meV the length √(ħ/2mω) is 17.0 Å. The polaron is bound by 26.9 meV, and its mass is 0.93. With the band's anisotropy, the coupling adds to the polaron's mass, to first order, as α = 1.72 would in a round band. By direction and band, the masses run from about 0.13 to 1.6 or more, so one mass stands for them only roughly.", "Each band within 0.12 eV of an edge is calculated out to 0.4 Å⁻¹ from it, and interpolated smoothly between the calculated directions. The conductivity mass is from the carriers' mean squared speed in those bands, by Boltzmann's weights. Their kT is set to two fifths of the phonons' energy, so that a parabolic band's current would be carried at that energy.", "For the coupling and the range of masses, a band is taken as a parabola in each direction, which understates α and the polaron's mass where it flattens further out. Where it doesn't reach the phonons' energy, the parabola is fitted where it comes nearest to that, and is rough. In the coupling, a split-off band counts by its Boltzmann factor at 300 K, or is left out if it's over 0.04 eV away and flat in some direction. A polaron's mass is the conductivity mass times the factor that Feynman's whole solution gives for the ellipsoid that best fits its band.", "With so narrow a calculated gap, ε∞ and a light band's mass can be far off, and the polarons' values with them."]}, "run_times": {"this_property": ["r²SCAN DFPT Γ-point phonons, permittivity and Born charges with their ground state (16 atoms, 72 k-points, further k-points of its own for the field's response): 3.0 min on 16 vCPUs (AMD EPYC).", "r²SCAN single point with band energies (16 atoms, 36 k-points, bands at 56 k-points): 17 s on 16 vCPUs (AMD EPYC).", "Together these used 53 vCPU-minutes."]}}